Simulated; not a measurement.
{"formula": "TlAgHgTe2", "space_group": "C2/m", "property": "electric field gradients and quadrupole couplings", "method": {"name": "r²SCAN+rVV10", "program": "dft", "known_error": "These runs use's own PAW data, which differ from the ground state's."}, "notes": ["The gradients are for atoms at rest. Vzz is the tensor's principal value of largest size. A coupling is the size of eQVzz/h, for the isotope's tabulated quadrupole moment Q (Stone, IAEA, INDC(NDS)-0833, 2021). A site's number counts its element's sites in the structure's order.", "Spin–orbit coupling is left out, which can move the gradients at and beside Tl, Hg and Te. In our tests it moved some heavy elements' by next to nothing, and Bi's in Bi₂Se₃ by over half.", "We haven't compared a gradient at Tl and Hg with measurement, so the known error doesn't cover it.", "The remaining notes are on the crystal's structure and ground state.", "r²SCAN+rVV10 puts Cu's and Ag's filled d levels too high, so such a compound's gap is typically 0.6 to 1.1 eV too narrow, and can close.", "With spin–orbit coupling a gap in r²SCAN+rVV10 is usually too narrow, so it needn't be nearer the real one than the gap without."], "caution": "Some of these results are doubtful; see the notes after them.", "values": {"sites": {"Tl": {"Vzz_1e21_V_per_m2": -2.52, "asymmetry": 0.82}, "Ag": {"Vzz_1e21_V_per_m2": 15.5, "asymmetry": 0.18}, "Hg": {"Vzz_1e21_V_per_m2": 51.0, "asymmetry": 0.16, "Vzz_axis": "at 89° to its shortest bond (to Te)", "isotope": "201Hg", "quadrupole_coupling_size_MHz": 478, "highest_NQR_line_MHz": 240}, "Te1": {"Vzz_1e21_V_per_m2": 22.4, "asymmetry": 0.85}, "Te2": {"Vzz_1e21_V_per_m2": 24.9, "asymmetry": 0.37}}}, "structure": {"cell": {"a": 17.646, "b": 4.638, "c": 7.65, "beta": 101.2}, "sites": [["Tl", "4i", 0.2635, 0, 0.1888], ["Ag", "4i", 0.1357, 0, 0.5347], ["Hg", "4i", 0.5013, 0, 0.2271], ["Te", "4i", 0.0878, 0, 0.8532], ["Te", "4i", 0.3418, 0, 0.6487]], "relaxed_in": "r²SCAN+rVV10", "starting_structure": "a calculated one from the Alexandria database"}, "ground_state": {"method": "r²SCAN+rVV10", "program": "dft", "energy_above_hull_meV_per_atom": 41, "magnetic_order": "none"}, "notes_on_the_results": {"notes": ["Where the asymmetry is near 1, Vzz's sign and axis say little."]}, "run_times": {"this_property": ["r²SCAN+rVV10 single point with electric field gradients (10 atoms, 144 k-points): 39 s on 4 vCPUs (Intel Xeon)."]}}